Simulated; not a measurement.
{"formula": "Ca5Si2N6", "space_group": "C2/c", "property": "refractive index and optical absorption", "method": {"name": "r²SCAN by independent particles, moved to HSE06's gap, without excitons, local fields, phonons or spin–orbit coupling", "program": "dft", "known_error": "In our tests on 54 crystals with direct gaps over 1.2 eV, it missed the refractive index measured below the gap by 3% on average, while Abbe numbers were about a quarter too high, and absorption near the edge was often only half the measured."}, "notes": ["The onsets share the error of HSE06's gap. In our tests on 150 semiconductors to which it gave 1 to 4 eV, HSE06 missed the measured gap by 0.3 eV on average, and was up to about 1 eV too narrow in ionic ones.", "Coordinates of k are in the reciprocal axes of the conventional cell.", "The remaining notes are on the crystal's structure and ground state.", "The gap in r²SCAN is typically 20 to 30% too narrow, by our tests."], "structure": {"cell": {"a": 9.788, "b": 6.029, "c": 12.696, "beta": 100.24}, "sites": [["Ca", "4e", 0, 0.119, 0.25], ["Ca", "8f", 0.0646, 0.2399, 0.9989], ["Ca", "8f", 0.1534, 0.4142, 0.7163], ["Si", "8f", 0.2233, 0.3699, 0.4241], ["N", "8f", 0.0584, 0.4566, 0.3727], ["N", "8f", 0.151, 0.0419, 0.6478], ["N", "8f", 0.2242, 0.0688, 0.4376]], "relaxed_in": "r²SCAN", "starting_structure": "a calculated one from the Materials Project"}, "values": {"refractive_index_at_long_wavelengths": 2.15, "electronic_permittivity": 4.61, "refractive_index_at_589_nm": 2.23, "refractive_index_at_589_nm_by_polarisation": {"perpendicular to the ab plane": 2.19, "along b": 2.23, "along a": 2.25}, "birefringence_at_long_wavelengths": 0.042, "birefringence_at_589_nm": 0.064, "abbe_number": 19, "onset_of_direct_absorption_at_1_per_μm_eV": 3.54, "onset_above_band_gap_eV": 0.2, "onset_of_direct_absorption_at_10_per_μm_eV": 4.24, "direct_absorption_at_589_nm_per_μm": 0, "efficiency_of_an_ideal_solar_cell_0.5_μm_thick_by_direct_absorption_percent": 1.0}, "ground_state": {"method": "r²SCAN", "program": "dft", "energy_above_hull_meV_per_atom": 0, "magnetic_order": "none"}, "notes_on_the_results": {"notes": ["Every transition is moved up by 0.68 eV, which makes the least direct gap 3.54 eV, as in HSE06. The band gap in HSE06 is 3.34 eV, and without phonons nothing is absorbed between the two.", "The transition across r²SCAN's least direct gap, at the zone-boundary point k = (1, 0, 0), is allowed: its Kane energy 2|p|²/m is 1.52 eV, as a mean over polarisations.", "Some polarisation reaches 1 per μm at 3.54 eV, and at 4.04 eV all of them do, a spread of 0.50 eV. The first polarisation lies at 3° from a and the last at 4° from c, 87° apart.", "Up to 11 eV, the mean ε₂, smoothed, has a peak of 5.4 at 8.4 eV."]}, "run_times": {"this_property": ["HSE06 single point with band energies (26 atoms, 30 k-points, bands at 2 k-points): 3.0 min on 16 vCPUs (AMD EPYC).", "r²SCAN single point with independent-particle optics, 2 runs (26 atoms, 50 k-points): 33 s (1 k-point for the optics, 92 empty bands) and 10 min (129 empty bands) on 4 vCPUs (AMD EPYC).", "Together these used 89 vCPU-minutes."]}}